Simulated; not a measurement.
{"formula": "LiSi2N3", "space_group": "Cmc2_1", "property": "Seebeck coefficient against doping and temperature", "of": {"carriers": "holes"}, "method": {"name": "Boltzmann equation at a constant relaxation time, on r²SCAN's bands with spin–orbit coupling", "program": "The DFT code and BoltzTraP2 26.3.1", "known_error": "In our only tests with gaps over 1 eV in r²SCAN, on three oxides and TiCoSb, whose gaps reach 2.2 eV, it fell short of all 14 measured coefficients, typically by a third."}, "notes": ["BoltzTraP2 interpolated the bands from 387 k-points that symmetry leaves distinct, and misses further points near the edges by about 1 meV.", "Each mass is that of one parabolic band with as many holes and the same conductivity or Seebeck coefficient.", "The values without an axis are for grains of all orientations side by side.", "While one sign of carrier conducts, the coefficient depends on how the relaxation time changes with energy, and not on its length. The second set of values has scattering in proportion to the density of states, which in doped crystals missed measurements by more, nearly always falling short, and sometimes had the wrong sign.", "Doping only moves the Fermi level in the static crystal's bands, which is crude at 10²¹ per cm³. Phonon drag and polarons are left out, and whether the crystal can be so doped or so heated isn't calculated.", "The remaining notes are on the crystal's structure and ground state.", "The gap in r²SCAN is typically 20 to 30% too narrow, by our tests."], "caution": "Some of these results are doubtful; see the notes after them.", "values": {"net_doping_per_cm3": [1e+18, 1e+19, 1e+20, 1e+21], "seebeck_coefficient_microvolt_per_K": {"300 K": [694, 496, 299, 113], "600 K": [767, 568, 370, 177], "900 K": [808, 610, 411, 216]}, "seebeck_coefficient_with_scattering_by_density_of_states_microvolt_per_K": {"300 K": [672, 474, 278, 94], "600 K": [737, 538, 340, 145], "900 K": [771, 573, 374, 177]}, "seebeck_coefficient_by_axis_microvolt_per_K": {"a": {"300 K": [714, 515, 317, 124], "600 K": [783, 585, 386, 191], "900 K": [822, 623, 425, 228]}, "b": {"300 K": [712, 514, 315, 125], "600 K": [788, 590, 392, 199], "900 K": [833, 635, 437, 241]}, "c": {"300 K": [684, 486, 289, 106], "600 K": [755, 557, 359, 166], "900 K": [794, 596, 398, 202]}}, "conductivity_over_relaxation_time_1e18_per_ohm_m_s": {"300 K": [0.014, 0.14, 1.4, 14], "600 K": [0.014, 0.14, 1.4, 14], "900 K": [0.013, 0.13, 1.3, 13]}, "conductivity_over_relaxation_time_by_axis_1e18_per_ohm_m_s": {"a": {"300 K": [0.009, 0.09, 0.92, 11], "600 K": [0.01, 0.1, 1.0, 11], "900 K": [0.011, 0.11, 1.1, 11]}, "b": {"300 K": [0.0052, 0.052, 0.53, 6.0], "600 K": [0.006, 0.06, 0.61, 6.4], "900 K": [0.0064, 0.064, 0.64, 6.6]}, "c": {"300 K": [0.028, 0.28, 2.7, 26], "600 K": [0.026, 0.26, 2.5, 24], "900 K": [0.023, 0.23, 2.3, 22]}}, "fermi_level_below_the_valence_band_top_eV": {"300 K": [-0.15, -0.09, -0.03, 0.06], "600 K": [-0.35, -0.23, -0.1, 0.04], "900 K": [-0.56, -0.38, -0.2, 0.0]}, "conductivity_mass_in_electron_masses": {"300 K": [2.0, 2.0, 2.0, 2.0], "600 K": [2.0, 2.0, 2.0, 2.0], "900 K": [2.1, 2.1, 2.1, 2.2]}, "seebeck_mass_in_electron_masses": {"300 K": [4.7, 4.7, 4.7, 4.2], "600 K": [4.2, 4.2, 4.1, 3.9], "900 K": [3.8, 3.8, 3.8, 3.7]}, "highest_power_factor_over_relaxation_time_1e10_W_per_m_K2_s": {"300 K": 20, "600 K": 44, "900 K": 61}, "doping_at_that_power_factor_per_cm3": {"300 K": 6e+20, "600 K": 1e+21, "900 K": 1e+21}, "seebeck_coefficient_at_that_power_factor_microvolt_per_K": {"300 K": 153, "600 K": 177, "900 K": 216}, "gap_of_these_bands_eV": 5.75}, "structure": {"cell": {"a": 9.206, "b": 5.286, "c": 4.778}, "sites": [["Li", "4a", 0, 0.159, 0], ["Si", "8b", 0.1658, 0.3366, 0.4875], ["N", "4a", 0, 0.2255, 0.5666], ["N", "8b", 0.1981, 0.3606, 0.126]], "relaxed_in": "r²SCAN", "starting_structure": "a calculated one from the Materials Project"}, "ground_state": {"method": "r²SCAN", "program": "dft", "energy_above_hull_meV_per_atom": 0, "magnetic_order": "none"}, "notes_on_the_results": {"notes": ["The bands have a gap of 5.75 eV, against a gap of 5.75 eV without spin–orbit coupling.", "Within 0.3 eV of their top, the valence bands have maxima at a point near k = (0.13, 0.01, 0.44) (2 valleys). Here k is in the reciprocal axes of the conventional cell. Valleys with a barrier of under 15 meV between them count as one.", "The highest power factor is sought among the dopings of 10¹⁷ to 10²¹ per cm³ that give the coefficient the carriers' own sign, and leave the Fermi level within 0.5 eV of the gap. At 600 and 900 K it is still rising at one of those limits."]}, "run_times": {"this_property": ["r²SCAN+SOC single point with band energies, 3 runs (12 atoms, 96 k-points): from 12 s (bands at 68 k-points) to 25 s (bands at 228 k-points) on 16 vCPUs (AMD EPYC), summing to 54 s.", "BoltzTraP2, band interpolation and Boltzmann transport (12 atoms, 16 bands, 387 irreducible k-points): 10 s on 4 vCPUs (AMD EPYC).", "BoltzTraP2, band interpolation and search for valleys (12 atoms, 16 bands, 387 irreducible k-points): 5 s on 4 vCPUs (AMD EPYC).", "Together these used 15 vCPU-minutes."]}}